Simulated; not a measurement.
{"formula": "Ag2HgSnSeS3", "space_group": "Cm", "property": "lattice thermal conductivity", "of": {"temperature_K": 600}, "method": {"name": "the phonons' Boltzmann equation with three-phonon, four-phonon and isotope scattering, and wave-like tunnelling between branches, on forces from r²SCAN+rVV10", "program": "The DFT code, phono3py 4.13 and FourPhonon 1.3, with our own scripts for the force constants", "known_error": "In our tests near 300 K, some in PBEsol, crystals that were too anharmonic for this method or had imaginary modes came out at 0.3 to 4 times the measured value."}, "notes": ["Se and S are ordered here on sites with like surroundings, over which a real sample may mix them at random. The conductivity is the ordered model's. Scattering by disorder is left out, so the disordered alloy's may be several times lower, above all where it mixes unlike masses.", "Wavevectors q are in the reciprocal axes of the conventional cell.", "The values leave out spin–orbit coupling.", "The remaining notes are on the crystal's structure and ground state.", "r²SCAN+rVV10 puts Cu's and Ag's filled d levels too high, so such a compound's gap is typically 0.6 to 1.1 eV too narrow, and can close."], "caution": "Some of these results are doubtful; see the notes after them.", "values": {"conductivity_W_per_m_K": null}, "structure": {"cell": {"a": 8.248, "b": 8.095, "c": 7.247, "beta": 124.25}, "sites": [["Ag", "4b", 0, 0.2255, 0], ["Hg", "2a", 0.467, 0, 0.4842], ["Sn", "2a", 0.9743, 0, 0.4834], ["Se", "2a", 0.3469, 0, 0.7519], ["S", "2a", 0.8492, 0, 0.7147], ["S", "4b", 0.3644, 0.2616, 0.2384]], "relaxed_in": "r²SCAN+rVV10", "starting_structure": "a calculated one from the Open Quantum Materials Database"}, "ground_state": {"method": "r²SCAN+rVV10", "program": "dft", "energy_above_hull_meV_per_atom": 31, "magnetic_order": "none"}, "notes_on_the_results": {"notes": ["The conductivity isn't settled, since in displacements as large as thermal motion's at 600 K the cubic forces are 35.7% of the harmonic ones, and we trust force constants of the lattice at rest only up to 30%. The fitted force constants give no imaginary phonon.", "Its phonons' widths are on average 46.1% of their frequencies, counting none as over 100%, where we trust this perturbation theory only up to 8%. Without four-phonon scattering, whose calculated rates are unsure once they are so high, the mean width would be 15.3%. The solution itself came to 0.33 W/(m K), as a mean over directions. That and the figures below may be far off, and count as no values. In our tests, crystals that were too anharmonic mostly came out at 0.4 to 0.9 times their measured conductivities, but CuI at 4 times. The force constants were fitted to the forces in 178 randomly displaced supercells, without the long-range forces of Born charges, for which the crystal's gap in r²SCAN+rVV10 is too narrow.", "By direction, the solution came to 0.32 W/(m K) along a, 0.32 along b and 0.32 along c, and its principal values are 0.32, 0.32 and 0.34. The lowest lies 24° from a.", "The heat capacity is 1.63 MJ/(m³ K). In displacements as large as classical thermal motion's, the cubic forces are 36% of the harmonic ones. The strongest bonds set that figure, which says little of a loosely held atom. Over all the modes, most of which carry little heat, the phonons' widths are on average 46.1% of their frequencies, and would be 15.3% without four-phonon scattering. Four-phonon collisions make 62% of the scattering of those that carry the heat.", "Half of the heat is carried by phonons below 45 cm⁻¹, and nine tenths below 217, in a spectrum that reaches 344 and whose widest gap runs from 265 to 315. Half is carried by free paths of over 0.32 nm, in modes that hold 2.6% of the heat capacity. Half is carried by phonons that are faster than 1.0 km/s, and half by those that live longer than 0.29 ps. These medians follow whichever modes still carry the heat, so more scattering can raise them.", "By frequency, in steps of 50 cm⁻¹ from zero, the shares of the heat are 54, 31, 4, 0, 5 and 1%, with 5% above 300. By branch, counted from the lowest at each wavevector, the first 6 carry 11, 12, 9, 5, 6 and 6%, and the other 18 together 51%.", "These are the 8 modes with the largest shares of the heat on this mesh of 1,458 wavevectors, each with its number of equivalent wavevectors, its frequency, speed and lifetime, and their joint share: branch 2 at q = (1/9, 0, −1/9), ×2, 7 cm⁻¹, 1.4 km/s, 6.8 ps, 2.6%; branch 1 at q = (1/9, 0, 0), ×2, 6 cm⁻¹, 1.3 km/s, 6.2 ps, 1.9%; branch 1 at q = (0, 0, 1/9), ×2, 10 cm⁻¹, 1.5 km/s, 3.0 ps, 1.2%; branch 1 at q = (1/9, 1/9, 0), ×4, 8 cm⁻¹, 1.3 km/s, 2.4 ps, 1.2%; branch 2 at q = (0, 0, 1/9), ×2, 10 cm⁻¹, 1.6 km/s, 2.7 ps, 1.2%; branch 1 at q = (0, 1/9, 0), ×2, 4 cm⁻¹, 0.92 km/s, 7.5 ps, 1.0%; branch 2 at q = (0, 1/9, 0), ×2, 5 cm⁻¹, 1.4 km/s, 3.0 ps, 0.9%; branch 1 at q = (0, 1/9, 1/9), ×4, 9 cm⁻¹, 1.5 km/s, 1.4 ps, 0.9%. The modes nearest Γ also stand for the longer waves that the mesh misses, so their shares, and those of the lowest frequencies, depend on the mesh. The four-phonon rates are sampled at random, so the lifetime and share of a mode that is scattered mostly that way can be far off.", "It would be 27% higher without four-phonon scattering, the same with one isotope of each element, and the same by relaxation times, which treat every collision as resisting the flow. Tunnelling between modes gives 91% of it, or 0.30 W/(m K), which is left out of the shares of the heat above. In grains of 100 nm, whose walls scatter every phonon, it is 0.33 W/(m K), or 100% as much. Of the heat in those grains, tunnelling aside, half is carried below 46 cm⁻¹ and nine tenths below 218, and the lowest three branches carry 31%. Tunnelling isn't calculated again for the mean values without four-phonon scattering, with one isotope of each element and in grains, but is held at 0.30 W/(m K).", "By the fitted force constants, the lowest optical mode at Γ is 14 cm⁻¹, moving the atoms mostly along b, with 42% of its kinetic energy on Ag and 42% on Hg; and the lowest mode of the waves that double the cell, at q = (1, 0, 1/2), is 14 cm⁻¹, with 57% of its kinetic energy on Hg, 18% on Ag and 15% on Se. Under 40 cm⁻¹ the fit can be off by tens of cm⁻¹, and can hide a weak instability.", "At 600 K its phonons are strongly damped. Heat then also shifts their frequencies, which is left out, and can change the value by a third or more.", "A separate calculation of its harmonic spectrum, by frozen waves, found no imaginary mode at its own wavevectors."]}, "run_times": {"this_property": ["Drawing of randomly displaced supercells: 1 s on 4 vCPUs (AMD EPYC).", "r²SCAN+rVV10 single point, 182 runs: from 15 s (24 atoms, 36 k-points) to 64 s (40 atoms, 60 k-points) on 16 vCPUs (AMD EPYC), summing to 90 min.", "phono3py and FourPhonon, phonon Boltzmann transport with three-phonon scattering and randomly sampled four-phonon processes, after a fit of force constants to given forces (8 atoms, 1,458 three-phonon q-points): 6.8 min on 16 vCPUs (Intel Xeon).", "Together these used 26 vCPU-hours."]}}